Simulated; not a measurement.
{"material": "amorphous SiO₂/largely crystalline HfO₂ with an oxide layer of 75% Sn and 25% C", "family": "dipole layers between amorphous silica and largely crystalline hafnia", "design": {"dopant": "C", "codopant": "Sn", "share": 75}, "added_cations_1e14_per_cm2": {"C": 1.81, "Sn": 5.44}, "method": "Learned potentials made this structure. NEP89 quenched the two films, and PET-MAD relaxed them, and then, with every mass set to 25 u, melted the middle of the stack at 5000 K, held it at 3200 K for 4.5 ps, cooled it to 1400 K in 9 ps and then to 100 K, and relaxed it. r²SCAN at 500 eV (PAW, Γ point, dipole correction) then relaxed it for up to 12 steps, towards 0.12 eV/Å. Atoms tagged 0 stayed where the potentials put them, and those tagged 2 moved as one body. The undoped stacks' and crystalline oxides' values were calculated beforehand in the DFT code, with the same PAW files. A threshold shift is the vacuum step of a blank, which is the same stack with a layer of HfO₂, less this stack's. In trials with C alone, no chain of bonds joined the silica to the hafnia in 12 of 16 cells. The shift of such a cell is that of two separate faces with the oxide between them, and not of a bonded gate stack. About half of the carbon was free CO₂.", "check_against_measurements": "This method missed its check: for six elements, differences between mean shifts were 0.32 V off, where 0.25 was allowed and predicting no change gives 0.44. That supports a large change's direction, and not its size. The other quantities are unchecked. No measured shift was compared for C. No measured shift was compared for Sn.", "limits": "There is no silicon channel, gate metal or fixed charge, and the layer was put at the interface by hand. The potentials have no explicit long-range electrostatics. PET-MAD's energies favour large dipoles more than r²SCAN's do, so it probably exaggerates differences between layers. The slab's free faces can set its gap. The melt's height is fixed by an assumed volume for each oxide, which the added thickness mostly repeats.", "note": "This is one small glass. Its step scatters from glass to glass by 0.6 to 1.2 V, depending on the layer, so only the mean of many is a prediction. A state's shares are as the DFT code divides it among the atoms, and another division would give other shares.", "zero_of_the_shifts": "The blank only adds HfO₂ to HfO₂, which should shift nothing, yet its vacuum step lies 0.26 ± 0.05 V from that of the stack with no layer, for an unknown cause. So the zero of these shifts is unsure by about that much, and those from the blank were mostly more negative than the measured ones. This layer's mean shift is negative from the blank and positive from the stack with no layer, so the calculation doesn't show which way it moves a threshold.", "threshold_shift_of_all_cells_V": {"mean": -0.036, "standard_error": 0.083, "cells": 109, "mean_from_the_stack_with_no_layer": 0.243}, "r2SCAN": {"vacuum_step_hafnia_less_silica_eV": -1.494, "slab_gap_eV": 2.811, "highest_filled_state_shares": {"O": 0.97, "Si": 0.0, "Hf": 0.01, "Sn": 0.02, "C": 0.0}, "lowest_empty_state_shares": {"O": 0.59, "Si": 0.01, "Hf": 0.05, "Sn": 0.35, "C": 0.01}, "threshold_shift_V": 0.098, "largest_force_left_eV_per_angstrom": 0.12, "dopants": {"C": {"effective_coordination_number": 2.96, "oxygen_bond_angstrom": 1.281, "share_of_its_oxygens_on_Si": 0.0, "share_of_its_oxygens_on_Hf": 0.33}, "Sn": {"effective_coordination_number": 4.79, "oxygen_bond_angstrom": 2.02, "share_of_its_oxygens_on_Si": 0.14, "share_of_its_oxygens_on_Hf": 0.5}}, "Si_O_Si_bridges": 44, "oxygens_on_one_Si": 8, "O_O_bonds": 0}, "structure_from_the_learned_potentials": {"cell_angstrom": [10.5, 10.5, 30.0], "elements": "O O Si O Si O O O O O Si Si O O O O O O O Si O O Si O O O O O Si O O O O Si O Si O Si O O Si O O O Si O O O Si O Si Si Si Si Si O O O O O O O O O Si Si Si Si O Si O Si O O O Hf O O O O O O O Hf Hf O O O O O Hf Hf O O O O O O Hf Hf O O Hf O Hf O O Hf Hf O Hf Hf O O Hf O Hf O O Hf O O O O O O Hf O Hf O O Hf O O O Hf O Hf Hf O O Hf Hf O O Sn Sn Sn O O O O O O O Sn O O O Sn Sn C O O O O O C", "tags": "111011001000011111000100110010101011101010011011010000000011000001111111212212121112222111212211112111111221122112221222212122221122111211222112111111111111111111111111", "positions_angstrom": [[2.775, 3.644, 11.988], [10.3, 4.279, 9.768], [2.412, 0.304, 9.65], [2.556, 7.418, 8.904], [1.877, 2.313, 11.908], [8.001, 9.943, 12.982], [2.048, 0.667, 8.077], [3.734, 3.728, 6.143], [1.43, 9.59, 10.04], [0.396, 8.59, 7.859], [4.088, 7.032, 8.554], [5.14, 9.681, 7.024], [4.251, 5.845, 7.466], [2.055, 1.218, 13.072], [5.6, 3.455, 16.039], [8.609, 4.06, 11.935], [0.256, 7.299, 10.081], [0.912, 5.732, 12.009], [7.866, 5.01, 7.754], [4.957, 4.532, 6.828], [5.914, 10.472, 8.226], [8.327, 10.424, 9.329], [1.022, 4.642, 8.717], [4.654, 8.32, 7.764], [5.423, 0.102, 12.364], [6.297, 9.09, 10.393], [7.579, 8.41, 8.055], [7.849, 2.363, 8.494], [9.823, 3.392, 11.074], [9.134, 9.117, 5.982], [0.41, 2.967, 12.19], [1.551, 3.405, 7.805], [7.096, 4.49, 10.042], [1.189, 8.236, 9.207], [8.55, 7.05, 14.285], [10.322, 6.911, 11.574], [4.588, 8.192, 11.937], [7.139, 3.821, 8.574], [3.579, 5.953, 11.924], [9.204, 5.132, 5.611], [2.323, 5.106, 11.426], [6.347, 9.361, 5.949], [3.873, 10.435, 6.351], [2.209, 5.005, 9.788], [4.968, 9.585, 11.209], [7.524, 7.031, 5.868], [6.302, 5.957, 11.982], [2.07, 1.646, 10.462], [2.306, 0.413, 6.493], [3.877, 10.254, 10.178], [7.704, 5.474, 6.206], [7.001, 9.549, 9.049], [0.225, 5.644, 5.999], [2.143, 3.384, 6.263], [7.676, 8.526, 6.43], [5.615, 3.677, 8.045], [6.231, 4.824, 5.799], [2.024, 1.841, 5.76], [4.975, 6.648, 9.827], [9.588, 1.953, 10.385], [0.423, 7.21, 5.543], [0.58, 5.734, 7.593], [1.295, 9.807, 5.828], [1.266, 4.502, 5.434], [0.193, 8.676, 6.268], [4.928, 6.676, 11.45], [7.661, 5.282, 11.338], [8.191, 1.432, 9.836], [8.766, 6.468, 11.338], [6.961, 0.635, 12.588], [6.919, 1.674, 13.828], [0.204, 8.73, 17.296], [9.143, 6.876, 22.731], [2.256, 2.738, 18.607], [7.394, 9.629, 24.505], [5.646, 8.34, 24.125], [5.667, 0.264, 19.09], [2.148, 4.357, 22.541], [3.957, 8.282, 20.189], [3.898, 1.946, 24.564], [9.142, 5.785, 19.135], [0.207, 10.342, 17.46], [5.939, 9.972, 15.983], [9.15, 3.098, 24.129], [0.395, 0.513, 23.03], [5.652, 4.348, 22.544], [0.399, 1.947, 24.558], [2.282, 0.58, 16.114], [7.332, 2.962, 20.902], [10.469, 8.366, 15.753], [9.144, 8.341, 24.123], [9.168, 9.498, 20.365], [3.891, 9.631, 24.499], [7.395, 7.189, 24.552], [8.135, 9.599, 16.125], [3.814, 2.91, 20.68], [3.867, 5.404, 20.862], [7.661, 6.074, 16.854], [7.395, 5.758, 23.025], [7.233, 1.647, 19.388], [5.581, 2.821, 18.914], [3.928, 0.232, 20.963], [5.59, 9.361, 20.497], [9.02, 0.626, 18.985], [2.261, 9.259, 20.445], [3.893, 7.191, 24.551], [3.895, 4.386, 24.497], [2.21, 4.158, 20.425], [0.617, 1.368, 19.077], [0.391, 9.632, 24.495], [3.894, 5.76, 23.025], [9.302, 8.853, 14.076], [6.69, 8.493, 17.458], [7.4, 1.944, 24.566], [3.896, 0.513, 23.037], [0.397, 4.387, 24.492], [7.466, 6.836, 18.742], [5.649, 9.599, 22.546], [2.146, 6.879, 22.727], [5.65, 3.095, 24.131], [2.148, 1.627, 22.743], [9.991, 0.667, 14.828], [5.645, 6.873, 22.735], [0.336, 0.248, 20.839], [2.143, 9.603, 22.541], [9.148, 4.352, 22.541], [2.148, 3.098, 24.127], [5.649, 1.624, 22.75], [3.968, 1.504, 19.253], [7.314, 5.561, 20.882], [9.146, 1.627, 22.745], [7.397, 0.51, 23.038], [0.504, 5.501, 20.905], [7.371, 8.322, 20.154], [8.262, 3.382, 18.65], [2.144, 8.343, 24.12], [4.066, 1.109, 14.919], [5.585, 4.307, 20.41], [0.395, 5.762, 23.019], [7.4, 4.385, 24.5], [9.14, 9.602, 22.544], [8.981, 4.198, 20.435], [0.44, 6.675, 19.168], [0.396, 7.191, 24.547], [0.441, 8.218, 20.548], [9.156, 5.753, 15.582], [1.241, 3.976, 17.176], [9.165, 0.904, 16.665], [4.19, 1.162, 17.105], [7.364, 1.622, 17.033], [7.218, 1.413, 11.146], [1.485, 8.103, 18.083], [0.231, 5.678, 16.801], [0.235, 3.021, 20.223], [9.472, 8.204, 18.374], [7.085, 4.09, 17.139], [7.466, 0.22, 20.948], [1.852, 5.224, 18.691], [8.574, 3.882, 15.681], [5.962, 1.581, 15.521], [1.201, 1.635, 14.76], [3.511, 0.938, 16.059], [6.081, 5.363, 18.658], [2.292, 0.221, 19.084], [10.406, 8.147, 12.61], [1.745, 3.417, 15.352], [0.005, 2.341, 17.294], [6.887, 9.34, 16.547]]}, "structure_after_r2SCAN": {"cell_angstrom": [10.5, 10.5, 30.0], "elements": "O O Si O Si O O O O O Si Si O O O O O O O Si O O Si O O O O O Si O O O O Si O Si O Si O O Si O O O Si O O O Si O Si Si Si Si Si O O O O O O O O O Si Si Si Si O Si O Si O O O Hf O O O O O O O Hf Hf O O O O O Hf Hf O O O O O O Hf Hf O O Hf O Hf O O Hf Hf O Hf Hf O O Hf O Hf O O Hf O O O O O O Hf O Hf O O Hf O O O Hf O Hf Hf O O Hf Hf O O Sn Sn Sn O O O O O O O Sn O O O Sn Sn C O O O O O C", "tags": "111011001000011111000100110010101011101010011011010000000011000001111111212212121112222111212211112111111221122112221222212122221122111211222112111111111111111111111111", "positions_angstrom": [[2.726, 3.639, 11.993], [10.289, 4.258, 9.762], [2.386, 0.304, 9.644], [2.556, 7.418, 8.904], [1.827, 2.313, 11.874], [7.916, 10.056, 12.851], [2.048, 0.667, 8.077], [3.734, 3.728, 6.143], [1.409, 9.589, 10.047], [0.396, 8.59, 7.859], [4.088, 7.032, 8.554], [5.14, 9.681, 7.024], [4.251, 5.845, 7.466], [1.867, 1.202, 13.03], [5.344, 3.61, 15.816], [8.581, 4.091, 11.957], [0.251, 7.285, 10.059], [0.88, 5.75, 12.014], [7.866, 5.01, 7.754], [4.957, 4.532, 6.828], [5.914, 10.472, 8.226], [8.316, 10.426, 9.365], [1.022, 4.642, 8.717], [4.654, 8.32, 7.764], [5.331, 0.138, 12.325], [6.269, 9.097, 10.384], [7.579, 8.41, 8.055], [7.849, 2.363, 8.494], [9.777, 3.415, 11.078], [9.134, 9.117, 5.982], [0.365, 3.004, 12.208], [1.551, 3.405, 7.805], [7.097, 4.489, 10.04], [1.189, 8.236, 9.207], [8.336, 7.211, 14.136], [10.297, 6.925, 11.549], [4.559, 8.197, 11.925], [7.139, 3.821, 8.574], [3.555, 5.949, 11.933], [9.204, 5.132, 5.611], [2.292, 5.112, 11.438], [6.347, 9.361, 5.949], [3.873, 10.435, 6.351], [2.19, 5.01, 9.801], [4.929, 9.584, 11.182], [7.524, 7.031, 5.868], [6.274, 5.956, 11.982], [2.035, 1.661, 10.432], [2.306, 0.413, 6.493], [3.85, 10.251, 10.146], [7.704, 5.474, 6.206], [7.001, 9.549, 9.049], [0.225, 5.644, 5.999], [2.143, 3.384, 6.263], [7.676, 8.526, 6.43], [5.615, 3.677, 8.045], [6.231, 4.824, 5.799], [2.024, 1.841, 5.76], [4.961, 6.645, 9.835], [9.52, 1.952, 10.458], [0.423, 7.21, 5.543], [0.58, 5.734, 7.593], [1.295, 9.807, 5.828], [1.266, 4.502, 5.434], [0.193, 8.676, 6.268], [4.898, 6.677, 11.456], [7.632, 5.296, 11.333], [8.148, 1.442, 9.836], [8.744, 6.475, 11.303], [6.848, 0.725, 12.513], [6.791, 1.768, 13.747], [-0.032, 8.907, 17.185], [8.821, 7.002, 22.555], [1.943, 2.906, 18.419], [7.072, 9.755, 24.329], [5.324, 8.466, 23.949], [5.359, 0.415, 18.922], [1.826, 4.483, 22.366], [3.639, 8.428, 20.008], [3.576, 2.072, 24.388], [8.818, 5.962, 18.994], [-0.047, 10.518, 17.301], [5.683, 10.107, 15.795], [8.828, 3.224, 23.954], [0.073, 0.639, 22.855], [5.33, 4.474, 22.369], [0.077, 2.073, 24.382], [1.984, 0.943, 15.978], [7.03, 3.1, 20.73], [10.286, 8.52, 15.645], [8.822, 8.467, 23.948], [8.85, 9.63, 20.2], [3.569, 9.757, 24.323], [7.073, 7.315, 24.376], [7.882, 9.738, 15.981], [3.495, 3.045, 20.5], [3.551, 5.546, 20.682], [7.348, 6.231, 16.681], [7.073, 5.884, 22.849], [6.927, 1.79, 19.213], [5.284, 2.975, 18.739], [3.614, 0.367, 20.782], [5.266, 9.51, 20.325], [8.708, 0.766, 18.796], [1.938, 9.397, 20.244], [3.571, 7.317, 24.375], [3.574, 4.512, 24.321], [1.91, 4.31, 20.256], [0.308, 1.528, 18.907], [0.069, 9.758, 24.32], [3.572, 5.886, 22.849], [9.195, 8.963, 13.944], [6.416, 8.641, 17.289], [7.078, 2.07, 24.39], [3.574, 0.639, 22.861], [0.075, 4.513, 24.317], [7.143, 6.981, 18.569], [5.327, 9.725, 22.371], [1.824, 7.005, 22.551], [5.328, 3.221, 23.956], [1.826, 1.753, 22.567], [9.718, 0.821, 14.685], [5.323, 6.999, 22.559], [0.018, 0.386, 20.646], [1.821, 9.729, 22.365], [8.826, 4.478, 22.366], [1.826, 3.224, 23.951], [5.327, 1.75, 22.574], [3.662, 1.65, 19.068], [6.983, 5.697, 20.708], [8.824, 1.753, 22.57], [7.075, 0.636, 22.862], [0.196, 5.641, 20.733], [7.049, 8.472, 19.966], [7.956, 3.552, 18.482], [1.822, 8.469, 23.945], [3.802, 1.332, 14.75], [5.274, 4.449, 20.234], [0.073, 5.888, 22.844], [7.078, 4.511, 24.324], [8.818, 9.728, 22.369], [8.667, 4.343, 20.264], [0.124, 6.821, 19.026], [0.074, 7.317, 24.371], [0.105, 8.35, 20.43], [8.855, 5.897, 15.442], [0.925, 4.138, 17.022], [8.879, 1.033, 16.512], [3.95, 1.353, 16.928], [7.084, 1.771, 16.876], [7.087, 1.489, 11.067], [1.222, 8.311, 18.048], [-0.1, 5.835, 16.69], [-0.082, 3.171, 20.054], [9.21, 8.373, 18.211], [6.771, 4.242, 16.978], [7.152, 0.364, 20.771], [1.545, 5.388, 18.529], [8.266, 4.041, 15.519], [5.704, 1.72, 15.361], [0.863, 1.878, 14.559], [3.23, 1.2, 15.888], [5.766, 5.506, 18.474], [1.988, 0.398, 18.919], [10.344, 8.18, 12.56], [1.362, 3.671, 15.155], [-0.323, 2.517, 17.123], [6.623, 9.482, 16.373]]}, "run_times": ["melt and quench of 2 cells with the learned potential PET-MAD, 64 runs (168 atoms): 2,251 to 5,944 s each on 4 vCPUs (AMD EPYC, Intel Xeon).", "r²SCAN relaxation, 119 runs (168 atoms): 182 to 920 s each on 16 vCPUs (AMD EPYC, Intel Xeon).", "HSE06 single point, 4 runs (168 atoms): 528 to 928 s each on 16 vCPUs (AMD EPYC, Intel Xeon)."]}